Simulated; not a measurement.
{"film": "amorphous Ga₂O₃", "defect": "one added F", "series": "Added F atoms in amorphous Ga₂O₃, from site to site", "method": "Plane-wave PAW DFT in our DFT code, at the one k-point (¼, ¼, ¼) and at the film's own fixed lattice. r²SCAN found the structures, with the middle of a smooth cutoff at 330 eV in the searches and then at 540 eV. HSE06, DD-PBE0 and HISS are single points at those structures, at 510 eV. DD-PBE0 has 1/ε∞ = 0.307 of exact exchange, by the film's calculated ε∞, and HISS is a double range-separated hybrid. An even number of electrons was relaxed without spin, and then tested for a lower magnetic state in r²SCAN, but not in the hybrids. \"HSE06, relaxed\" is no single point, but has each structure converged again in HSE06. At each charge DFT relaxed starting structures about the site. Where a first round of those gave a form of the wanted sort, with an even number of electrons, a learned potential proposed more. The lowest form of that sort was taken, which needn't be the lowest in the cell. Where hops were searched, it then settled, step by step, into any lower minimum that it reaches with its charge kept, either over less than 0.2 eV or, if that minimum is no hop away, by a way no higher than its lowest hop. The film wasn't annealed about it. Only the ion F⁻ was searched, between the film's atoms or in the place of an O that it pushes out. The first starts lay within about 3.5 Å of the chosen O, and were followed wherever they relaxed to. A formation energy has the Fermi level at the same method's conduction edge, counts F from ½F₂ at rest, and has Kumagai and Oba's correction for a charge's images. The edges are from a 2×2×2 mesh through Γ. Electrons that spread over more than a quarter of the atoms are the band's, and give no value. Atoms' charges and spins, lengths and harmonic wavenumbers are r²SCAN's, the last with all but the defect's own atoms held. A free energy adds the ideal gases, those atoms' modes and an O₂'s spin states, less the chosen O's three modes for each O of the film that those atoms include or replace, and no other change in the film's vibrations or edges. To see whether the glass itself had relaxed, each of r²SCAN's forms was undone and relaxed, which can miss a gain. A form one hop away wasn't, and may include one. It's the end of a hop that was recorded, and others may end lower. In, Ga and Zn count as bonded to O, F or N within 2.65, 2.35 and 2.5 Å, and to Cl within 0.35 more. Two anions are bonded within 2.1 Å, or 2.3 with Cl. A metal's count of O leaves out an added O₂. Its bond to O is broken or made if it passes that length by 0.15 Å on both sides. Coordinates are in Å from the middle of the defect's anions, or from the O that has most of a lone hole, as are a form's distances to the chosen site and to other forms. The film's change leaves out any atom that is added or taken out, with its bonds.", "film's_making": "The film is modelled by 8 cubic, periodic and stoichiometric cells of 180 atoms, with no surface and no hydrogen of their own. A learned potential cooled each from a melt, at 10 K/ps from 1,900 to 700 K, at no pressure. r²SCAN relaxed the cells to zero pressure, though a cube keeps a shear stress of about 1 GPa, and aged them: it put a vacancy (neutral, and +2) or a proton at each O, or a hydride beside each metal atom, relaxed, undid that and relaxed again, and kept any form that was over 0.04 eV lower with no O–O or metal–metal bond. A wider search can still find lower ones. A sputtered or ALD film isn't made so, and its structure may differ.", "known_errors": "At 30 sites of ten such defects in three compositions, r²SCAN's search was repeated with up to twice the starts and other random shakes. Of their 55 forms, 51 kept their energy within 0.05 eV. The other four differed by 0.3 to 0.5 eV (20 to 35% of r²SCAN's mean gap), two each way, so a search can miss a lower form. In cells four times as large, relaxed again in r²SCAN at the lower cutoff and with no new search, 55 formation energies moved by 0.13 eV, and 39 levels by 0.12 (root mean squares; both about 9% of that gap). Those of charged added O, of two holes and of two trapped electrons moved by up to 0.5. At the same structures, 16 r²SCAN levels differed in VASP by 0.04 eV, and 47 formation energies by 0.08 (root mean squares; 3 and 6% of that gap).", "lab_check": "No energy or level of this defect in an amorphous film was compared with a measurement, so those and their trends with composition are unchecked. In crystals, the enthalpies of making ZnF₂ and GaF₃ from their metals' oxides and F₂, with O₂ given off, were compared with measured ones, at 298 K and with r²SCAN's harmonic modes. HSE06's were 2.5% off (0.05 eV for each F; a root mean square), within our bar of 0.2 eV, r²SCAN's and DD-PBE0's 3%, and HISS's 6%. HSE06's gap of amorphous InGaZnO₄ is 21% under measured ones, and DD-PBE0's and HISS's are 8 to 9% over.", "cell": {"atoms": "Ga72 O108", "side_Å": 12.88, "film's_density_g/cm³": 5.26}, "site": "cell 2, site 148, an O that was chosen at random, apart from its cell's others", "cell's_gap_eV": {"r²SCAN": 2.5, "HSE06": 3.67, "DD-PBE0": 4.98, "HISS": 4.73, "HSE06, relaxed": 3.7}, "calculated_static_permittivity_in_the_correction": 11.1, "charges": [{"charge": "−1", "starting_structures": "45", "it_is": "a fluoride ion", "its_anions": [{"atom": "F", "its_metals_(and_how_many_O_each_has)": "Ga at 2.07 Å (5 O), Ga at 2.18 Å (4 O)", "Bader_charge_e": -0.82}], "from_the_chosen_site_Å": 5.66, "film's_change": {"furthest_move": "O by 0.60 Å", "move_over_0.5_Å": "1 O"}, "atoms_within_3.5_Å_xyz": "F 0.00 0.00 0.00; Ga -1.78 -0.52 0.94; Ga -0.76 2.03 -0.28; O -2.25 0.92 -0.16; Ga 0.24 -2.50 0.01; O 0.81 2.09 -1.25; O -0.69 -1.99 1.58; O 1.97 -1.77 0.37; Ga 1.99 1.82 0.24; O 1.83 0.82 1.87; O -1.23 0.60 2.39; O -1.66 -2.08 -0.74; Ga 2.29 -1.12 -1.39; O 0.25 2.82 1.14; O 0.88 -2.37 -1.79; Ga 0.32 1.66 2.75; Ga 2.46 -0.92 1.88; O 3.20 0.63 -0.65; O 1.86 -0.09 -2.94", "its_own_atoms'_wavenumbers_cm⁻¹": [335, 290, 194], "formation_energy_eV": {"r²SCAN": -3.52, "HSE06": -3.5, "DD-PBE0": -4.11, "HISS": -4.1, "HSE06, relaxed": -3.52}, "of_which_the_images'_correction_in_r²SCAN_eV": 0.14, "to_add_for_a_free_energy_eV": {"against": "1 bar of F₂", "100 °C": 0.32, "250 °C": 0.44}}], "note_on_the_runs": "A run of rough relaxations has up to four, with the time of all and the steps of the longest.", "run_times": ["rough r²SCAN relaxations of a search, in our DFT code, 13 runs (180 to 181 atoms): 86 to 1,474 s each on 4 vCPUs (AMD EPYC, Intel Xeon).", "relaxations with a learned potential, and not DFT (181 atoms): 8 s on one shared H100.", "r²SCAN relaxation and single point, in our DFT code, 3 runs (180 to 181 atoms): 157 to 251 s each on 8 vCPUs (AMD EPYC).", "single points in HSE06, DD-PBE0, HISS, with the search for lower states, in our DFT code (181 atoms): 42 s on one H100.", "HSE06 relaxation and single point, in our DFT code (181 atoms): 33 s on one H100.", "r²SCAN force constants by finite differences, in our DFT code, 2 runs (180 to 181 atoms): 294 to 374 s each on 8 vCPUs (AMD EPYC, Intel Xeon).", "the molecule F₂ in each method, with its modes, in our DFT code (2 atoms): 117 s on 8 vCPUs (AMD EPYC).", "rough r²SCAN relaxations of a search, in our DFT code (180 atoms): 33 s on 8 vCPUs (AMD EPYC).", "single points in HSE06, DD-PBE0, HISS, with the search for lower states, in our DFT code (180 atoms): 35 s on one H200.", "HSE06 relaxation and single point, in our DFT code (180 atoms): 20 s on one H200.", "single points in r²SCAN, HSE06, DD-PBE0, HISS, with the search for lower states, in our DFT code (180 atoms): 117 s on one H200.", "single points in HSE06, with the search for lower states, in our DFT code (180 atoms): 35 s on one H200."]}